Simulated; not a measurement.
{"formula": "Sc3Ir2PdAl3", "space_group": "P-62m", "property": "optical response and colour of a metal", "method": {"name": "r²SCAN", "program": "dft", "known_error": "In our tests on 21 metals, its reflectance near 633 nm missed the measured one by 4 percentage points in the median, but by 19 to 28 in copper, TiN and AuAl₂, and in an earlier test by 38 in VN."}, "notes": ["The spectrum is that of independent particles, without local fields or spin–orbit coupling. The free electrons' damping isn't calculated, but taken as 0.1 eV. The transitions between bands are smeared by 0.1 eV, and their lifetimes, which would smooth peaks and dips, are left out.", "A reflectance is a flat surface's at normal incidence, and the colour is that of its mirror reflection in daylight. They and ε are means over polarisations. The film is free-standing and has that mean ε, and the sunlight is AM1.5G. The sphere is far smaller than the wavelength, and a value for a range is a mean over photon energy.", "The lowest plasmon is taken as the first energy at which ε₁ rises through zero with an ε₂ under 2, or under 5 if that zero is sharp. The strongest peak of energy loss can lie far higher. Over 8 eV ε₁ often grazes zero, so the plasmon can be many eV wide, and another zero could have counted. Its energy hasn't been tested against measurement."], "structure": {"cell": {"a": 6.827, "c": 3.828}, "sites": [["Sc", "3f", 0.4153, 0, 0], ["Ir", "2d", "1/3", "2/3", 0.5], ["Pd", "1a", 0, 0, 0], ["Al", "3g", 0.7485, 0, 0.5]], "relaxed_in": "r²SCAN", "starting_structure": "a calculated one from the Open Quantum Materials Database"}, "values": {"unscreened_plasma_energy_of_free_electrons_eV": 4.09, "least_unscreened_plasma_energy_over_polarisations_eV": 2.74, "polarisation_of_plasmon_and_onset": "along c", "lowest_plasmon_eV": 15.08, "interband_onset_eV": null, "reflectance_percent": {"450 nm": 55, "550 nm": 54, "633 nm": 54, "650 nm": 54}, "permittivity_at_633_nm": {"ε1": -0.28, "ε2": 20}, "interband_ε2": {"0.5 eV": 77, "0.75 eV": 61, "1 eV": 41, "1.25 eV": 25, "1.5 eV": 23, "2 eV": 19, "3 eV": 15, "5 eV": 7.5}, "plasmonic_quality_−ε1/ε2_at_633_nm": 0.01, "colour_CIELAB": {"L*": 78, "a*": 0, "b*": -1, "C*": 1}, "sunlight_absorbed_by_an_opaque_piece_percent": 39, "daylight_through_a_10_nm_film_percent": 22, "width_of_hyperbolic_range_eV": 0.0, "absorption_of_a_small_sphere_in_water_um2_per_um3": {"400 to 700 nm": 14, "700 to 1350 nm": 5.8}, "mean_interband_ε2_from_800_to_2500_nm": 43}, "ground_state": {"method": "r²SCAN", "program": "dft", "energy_above_hull_meV_per_atom": 81, "magnetic_order": "none"}, "notes_on_the_results": {"notes": ["The free electrons' plasma energy is 4.09 eV (2.7 across c and 5.9 along c). The plasmon is given for light polarised along c, where the crystal conducts best. That polarisation's ε₁ first rises through zero at 1.45 eV, but with an ε₂ of 13 that is too damped to count as a plasmon. The lowest zero that is sharp, or has little loss, is the plasmon at 15.08 eV.", "For light polarised along c, the ε₂ of the transitions between bands is already over 1 at 0.3 eV, the lowest energy that is looked at, so no onset is given. A clear window, in which it stays under 1 just above the plasmon, is looked for only where the plasmon lies under 5 eV.", "At 633 nm, by axis, ε is −2.2 + 20i across c and 3.6 + 19i along c. Depending on the polarisation, it reflects 56% across c and 50% along c, a contrast of 6 points.", "The absorption of a small sphere of it in water has no strong, clear peak between 0.5 and 5 eV, but rises to 72 μm² per μm³ by 5 eV. The sphere's plasmon needs ε₁ near −3.5 and a small ε₂.", "From 1.46 eV to 2.25 eV, ε₁ is negative for one polarisation and positive for another, and that is the widest of several such stretches. But to count as hyperbolic it has to be larger in size than ε₂ in both, and no such range is 0.05 eV wide. Within that stretch it comes nearest at 1.78 eV, where ε is −3.7 + 20i across c and 3.1 + 17i along c."]}, "run_times": {"this_property": ["r²SCAN single point with independent-particle optics (9 atoms, 539 k-points, 127 bands, k·p interpolation between the k-points): 1.9 min on 4 vCPUs (AMD EPYC)."]}}